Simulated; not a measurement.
{"formula": "InAs", "space_group": "F-43m", "property": "relaxed structure and ground state", "method": {"name": "B3LYP", "program": "dft", "in_general": "The crystal is relaxed with density functional theory in a plane-wave PAW code, using B3LYP, a hybrid functional that was fitted to molecules, with a fifth of exact exchange, with spin. DFT starts from a learned potential's guess (PET-MAD or PET-OMat) where that lies near the starting structure, and from the starting structure too where the guess goes far. A few collinear magnetic orders are tried wherever a moment survives, and the relaxation keeps the starting symmetry unless such an order lowers it. All this is at 0 K, for perfectly ordered crystals, without zero-point energy, spin–orbit coupling, a Hubbard U or long-range dispersion forces. Here r²SCAN relaxes each crystal first and searches its magnetic orders. B3LYP then relaxes it again on a coarser k-mesh, and its energy is corrected to the usual mesh by the change that r²SCAN shows between the two. In HSE06, where we tested it, that leaves an error of about 2 meV per atom in an insulator, and up to 20 in a metal. Where both functionals give a crystal no moments and a gap of over 0.15 eV, and r²SCAN shows that the coarser mesh displaces its structure, that is corrected in the same way."}, "notes": ["B3LYP began from r²SCAN's result, and ran on a coarser k-mesh. Its energy is corrected to the usual mesh by the change that r²SCAN shows between the two, which in a metal leaves it uncertain by 5 to 20 meV per atom."], "caution": "Some of these results are doubtful; see the notes after them.", "structure": {"cell": {"a": 6.21}, "sites": [["In", "4a", 0, 0, 0], ["As", "4c", 0.25, 0.25, 0.25]], "relaxed_in": "B3LYP", "starting_structure": "a measured one from the Crystallography Open Database", "before_relaxation": {"space_group": "F-43m", "cell": {"a": 6.048}, "sites": [["In", "4a", 0, 0, 0], ["As", "4c", 0.25, 0.25, 0.25]]}}, "values": {"volume_Å3_per_atom": 29.94, "density_g_per_cm3": 5.26, "formation_energy_eV_per_atom": -0.387, "magnetic_order": "none"}, "measured": ["Measured at an unlisted temperature: a = 6.048 Å (Iandelli, Gazzetta Chimica Italiana 71, 58, 1941; COD 1537448). Cells that old were often given in kX units, and so may be 0.2% too short. The relaxed volume is 8.2% larger."], "notes_on_the_results": {"notes": ["Relaxed InAs: space group F-43m, 2 atoms in the primitive cell, 29.94 Å³ per atom, 5.26 g/cm³", "Neighbours: In has 4 As at 2.69 Å [InAs₄ tetrahedron]. As has 4 In at 2.69 Å.", "Formation energy: −0.387 eV per atom, from tetragonal In (space group I4/mmm) and grey As (space group R-3m).", "Magnetism: no moments.", "r²SCAN had relaxed the crystal to 28.50 Å³ per atom.", "Band gap (B3LYP): not settled. The run ends with no gap, but an unscreened hybrid keeps a slight overlap of bands that its start had, so a gap of a few tenths of an eV isn't ruled out."]}, "run_times": {"this_calculation": ["The learned potential PET-MAD, first guess at the structure, which DFT may not use (2 atoms): 10 s on 4 vCPUs (AMD EPYC).", "r²SCAN single point, 5 runs (2 atoms): from 2 s (1,024 k-points, light settings) to 10 s (6×6×6 k-mesh, spin-polarised) on 4 vCPUs (Intel Xeon), summing to 22 s.", "r²SCAN relaxation, 2 runs (2 atoms): 20 s (12×12×12 k-mesh, 4 steps) and 32 s (16×16×16 k-mesh, 2 steps) on 4 vCPUs (Intel Xeon).", "B3LYP relaxation (2 atoms, 9×9×9 k-mesh, 4 steps): 76 s on 16 vCPUs (Intel Xeon).", "Together these used 26 vCPU-minutes."]}}